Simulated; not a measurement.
{"material": "amorphous Ge₄₂Si₂₂Te₃₆", "nominal_atomic_percent": {"Ge": 42.0, "Si": 22.0, "Te": 36.0}, "how_its_cells_were_made": "A learned potential (a NEP) cooled 6 melts of about 100 atoms (starting temperature 1200 K) at 0.7 K/ps, under 0.3 GPa, and another, PET-MAD, annealed them. VASP, in r²SCAN+rVV10 without spin, then relaxed each glass's atoms and volume at 0 K. The melts were cooled under a load, which was chosen to bring six trial glasses near their measured densities. So fast a quench leaves more disorder than a real glass has, and the composition may really crystallise or unmix.", "cell": "Number 3 of 6. One cell's values scatter about the glass's.", "atoms_in_the_cell": {"Ge": 42, "Si": 22, "Te": 36}, "structure": {"method": "A learned potential's quench, last relaxed in r²SCAN+rVV10 by our DFT code.", "cubic_cell_side_angstrom": 14.052, "positions_angstrom": {"Ge": [[12.51, 2.07, 9.31], [10.03, 8.78, 0.36], [13.57, 3.57, 4.25], [10.75, 10.96, 13.66], [9.89, 10.99, 3.38], [1.48, 11.4, 4.66], [0.28, 12.11, 13.24], [6.68, 11.45, 13.04], [4.11, 11.62, 10.38], [11.36, 10.2, 5.19], [11.15, 0.35, 1.42], [7.23, 2.88, 1.08], [2.88, 6.14, 12.28], [0.55, 7.58, 4.21], [3.48, 1.42, 8.25], [7.2, 5.87, 6.84], [11.67, 6.14, 6.61], [11.4, 12.26, 6.53], [11.28, 4.85, 0.88], [2.62, 10.1, 2.72], [4.83, 13.23, 6.38], [12.61, 0.32, 11.18], [11.88, 7.26, 1.02], [6.19, 11.63, 5.02], [7.85, 10.97, 8.61], [4.82, 1.73, 6.07], [11.55, 10.95, 10.12], [8.28, 7.91, 5.92], [6.48, 10.03, 1.09], [12.98, 11.51, 8.26], [13.75, 0.99, 7.54], [1.59, 2.4, 7.0], [1.45, 8.11, 13.41], [10.55, 3.43, 8.61], [13.75, 9.68, 5.16], [0.28, 7.55, 1.63], [10.16, 1.87, 3.1], [13.0, 2.42, 12.43], [8.55, 9.28, 2.21], [3.21, 5.44, 8.4], [7.36, 6.25, 0.29], [8.45, 12.52, 4.64]], "Si": [[10.55, 8.41, 6.7], [13.73, 4.18, 9.39], [12.36, 0.29, 5.77], [11.34, 11.98, 1.68], [8.23, 4.13, 5.58], [8.97, 12.26, 12.76], [11.56, 2.38, 4.96], [9.32, 3.84, 1.96], [4.99, 13.04, 12.28], [8.61, 7.36, 3.63], [0.7, 13.09, 8.46], [12.64, 10.58, 12.25], [10.45, 4.0, 6.3], [5.85, 2.84, 13.19], [1.36, 2.0, 4.68], [7.28, 1.95, 5.64], [8.01, 5.1, 3.43], [13.89, 5.61, 5.64], [9.06, 12.5, 6.95], [8.19, 0.71, 3.84], [1.06, 4.67, 7.5], [13.29, 3.88, 1.9]], "Te": [[8.83, 0.96, 7.45], [1.38, 5.09, 1.41], [9.52, 12.66, 10.29], [0.86, 4.11, 11.62], [5.19, 7.82, 0.89], [2.42, 10.51, 13.03], [10.85, 3.89, 12.56], [10.15, 8.92, 9.17], [1.26, 13.76, 10.81], [4.2, 3.45, 9.73], [9.61, 0.63, 13.38], [5.71, 4.45, 2.6], [13.62, 1.56, 0.84], [14.03, 9.17, 7.75], [7.75, 6.16, 9.31], [5.96, 9.79, 11.18], [11.72, 5.78, 9.36], [11.12, 6.91, 3.65], [5.91, 5.17, 12.33], [5.95, 13.0, 8.75], [4.92, 11.51, 2.72], [6.21, 9.45, 6.45], [6.36, 1.0, 11.51], [3.04, 8.31, 4.67], [4.67, 5.54, 6.2], [6.67, 0.44, 1.88], [8.1, 3.47, 9.6], [2.62, 11.76, 7.14], [3.61, 1.74, 3.65], [13.58, 10.87, 1.81], [3.46, 2.49, 13.87], [0.14, 13.81, 4.03], [3.41, 13.79, 0.09], [3.02, 7.52, 9.97], [8.77, 7.69, 12.49], [13.17, 8.08, 12.11]]}}, "density": {"method": "The volume that VASP's r²SCAN+rVV10 gave after the learned potential's quench.", "known_error": "It was about 4% under the measured density in 32 chalcogenide glasses and films.", "g_per_cm3": 4.94}, "thermal_conductivity": {"method": "Calculated by the harmonic theory of Allen and Feldman, in r²SCAN+rVV10 without spin, by our plane-wave PAW DFT code. That relaxed the cell's atoms again at its volume, to 0.003 eV/Å, and found its force constants by perturbation theory, at 300 eV and Γ. They were interpolated to 4×4×4 wavevectors, with the long-ranged forces of the Born charges. A mode's diffusivity sums its couplings to the others by the heat flux, and we gave that sum's delta function a Gaussian's standard deviation of 0.47 meV, which is four spacings of the lower half of the modes. The modes have Bose–Einstein statistics, and the structure is frozen at every temperature. Anharmonicity, the long free paths of sound waves, any electrons' heat and a film's interfaces are left out.", "known_error": "It usually reads low, and it failed its check on changes. For about 35 chalcogenide glasses and films at room temperature, it gave a median of about 0.75 of the measured value, and 0.6 to 1.15 for eight in ten. Most bulk selenides read about 0.7, as did Ge₂Sb₂Te₅, the best-measured film, while one laboratory's films and two Te-rich glasses mostly read high. It followed the changes among bulk Ge–Ga–Se glasses, but among like tellurides it did worse than assuming none. Other temperatures are unchecked, and many such glasses soften or crystallise below 600 K.", "at_300_k_w_per_m_k": 0.181, "along_x_y_and_z_at_300_k_w_per_m_k": [0.166, 0.198, 0.179], "by_temperature_w_per_m_k": {"100 K": 0.16, "150 K": 0.172, "200 K": 0.177, "250 K": 0.18, "300 K": 0.181, "400 K": 0.183, "500 K": 0.183, "600 K": 0.184}}, "dielectric_response": {"method": "Perturbation theory in r²SCAN+rVV10 by our DFT code, on one shifted k-point, with the ions' part from the harmonic modes at Γ. One soft mode can dominate that part in a cell.", "known_error": "These weren't checked against measurements, and defect levels in a quenched cell's gap can inflate them. In 99 chalcogenide cells the electronic constant was a median 6% above that of a method in VASP, and the static one 9%. In this cell, the program warned that the k-points may be too few for this response.", "electronic_dielectric_constant": 16.2, "static_dielectric_constant": 22.0, "mean_born_charges_e": {"Ge": 1.0, "Si": 0.71, "Te": -1.6}}, "run_times": ["r²SCAN+rVV10 relaxation, perturbation theory with a field and Allen–Feldman sums in our DFT code (100 atoms): 762 s on 16 vCPUs (AMD EPYC)."]}